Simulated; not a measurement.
{"formula": "C13H12Cl2O6Zn", "space_group": "P-1", "property": "orbital make-up of the electronic states", "method": {"name": "r²SCAN+rVV10, with Löwdin's projections of the states", "program": "our DFT code", "known_error": "In our tests on 61 crystals, our DFT code and VASP agreed within 0.05 eV on a centre and 1 point on a share nine times in ten, but another choice of orbitals often changes a share by 10 to 60% of itself, and typically moves a centre by 0.1 eV, or by 0.3 for an early metal's d and 0.7 for a metal's p."}, "notes": ["Our DFT code projects the states on free atoms' orbitals, made orthogonal by Löwdin's method, and our own script averages over energy, so counts and shares are approximate.", "A shell's centre is the mean energy of the middle 80% of its filled states, over all its element's atoms, and its marks are the means around their 10% and 90% points. Its count includes its share of the bonds, so a formally empty shell has one too.", "What a shell has below the lowest energy that is counted, as in the 2s bands of N, O and F, is left out, so its count can be short.", "In our tests against measurement (in arXiv:1505.05245 and arXiv:2007.11150), r²SCAN put the d states of Zn and Cd 1.6 to 3.2 eV too high.", "Energies are from the valence-band top, and states are counted down to −12 eV, or −17 for Zn 3d. A shell may have gaps between its marks, so its centre is a mean and needn't be a level. Weight in a distant band can pull a mark far out, and the centre too.", "The shares of the highest filled and the lowest empty state are means over any states that are degenerate with them. Those within 0.3 eV can differ, since a flatter band nearby can outweigh that state.", "The rest of the states lies in shells that aren't named, such as most elements' outer s, or in no orbital, as between the atoms. Most metals' empty p shells aren't projected on, so their neighbours' counts and shares take in part of that weight.", "The remaining notes are on the crystal's structure and ground state.", "In a crystal of molecules, the gap in r²SCAN+rVV10 was typically 35 to 45% narrower than by G₀W₀ in our tests."], "caution": "The crystal's structure or ground state is in some doubt; see the notes after the results.", "structure": {"cell": {"a": 7.297, "b": 7.479, "c": 14.488, "alpha": 104.85, "beta": 97.55, "gamma": 105.33}, "sites": [["Zn", "2i", 0.0977, 0.0174, 0.106], ["H", "2i", 0.0025, 0.511, 0.2085], ["H", "2i", 0.0381, 0.1563, 0.7092], ["H", "2i", 0.0537, 0.7615, 0.6868], ["H", "2i", 0.0854, 0.0117, 0.5996], ["H", "2i", 0.2079, 0.4478, 0.2475], ["H", "2i", 0.2304, 0.6962, 0.2579], ["H", "2i", 0.2357, 0.846, 0.8602], ["H", "2i", 0.317, 0.2791, 0.4455], ["H", "2i", 0.352, 0.5266, 0.8704], ["H", "2i", 0.3985, 0.0886, 0.4661], ["H", "2i", 0.4687, 0.8196, 0.0199], ["H", "2i", 0.4424, 0.6703, 0.4881], ["C", "2i", 0.101, 0.1568, 0.6453], ["C", "2i", 0.125, 0.3511, 0.0366], ["C", "2i", 0.1592, 0.5459, 0.2127], ["C", "2i", 0.1773, 0.3484, 0.9438], ["C", "2i", 0.2009, 0.5188, 0.1137], ["C", "2i", 0.2086, 0.7858, 0.7073], ["C", "2i", 0.3053, 0.5216, 0.9378], ["C", "2i", 0.3102, 0.8327, 0.8], ["C", "2i", 0.3721, 0.6808, 0.0175], ["C", "2i", 0.3959, 0.1569, 0.2665], ["C", "2i", 0.4435, 0.2277, 0.4504], ["C", "2i", 0.487, 0.1372, 0.1831], ["C", "2i", 0.5127, 0.2053, 0.3579], ["O", "2i", 0.0003, 0.1906, 0.0417], ["O", "2i", 0.1062, 0.1939, 0.8715], ["O", "2i", 0.2082, 0.1262, 0.2516], ["O", "2i", 0.3218, 0.681, 0.1028], ["O", "2i", 0.2931, 0.7671, 0.6307], ["O", "2i", 0.3802, 0.0915, 0.0981], ["Cl", "2i", 0.0202, 0.7334, 0.4286], ["Cl", "2i", 0.3534, 0.285, 0.6862]], "relaxed_in": "r²SCAN+rVV10", "starting_structure": "a measured one from the Crystallography Open Database"}, "values": {"filled_shells": {"Zn 3d": {"electrons_per_atom": 10.0, "centre_eV": -4.89, "lower_mark_eV": -6.3, "upper_mark_eV": -3.2}, "H 1s": {"electrons_per_atom": 0.6, "centre_eV": -6.08, "lower_mark_eV": -9.8, "upper_mark_eV": -3.8}, "C 2p": {"electrons_per_atom": 2.6, "centre_eV": -5.79, "lower_mark_eV": -9.7, "upper_mark_eV": -1.5}, "O 2p": {"electrons_per_atom": 4.5, "centre_eV": -4.66, "lower_mark_eV": -8.5, "upper_mark_eV": -1.1}, "Cl 3p": {"electrons_per_atom": 5.1, "centre_eV": -3.66, "lower_mark_eV": -6.7, "upper_mark_eV": -2.4}}, "shares_within_0.3_eV_of_the_valence_band_top_percent": {"C 2p": 47, "O 2p": 46, "H 1s": 3, "Zn 3d": 1, "the rest": 2}, "shares_within_0.3_eV_of_the_conduction_band_bottom_percent": {"C 2p": 66, "O 2p": 28, "H 1s": 2, "the rest": 4}, "shares_of_the_highest_filled_state_percent": {"C 2p": 48, "O 2p": 45, "H 1s": 3, "Zn 3d": 1, "the rest": 2}, "shares_of_the_lowest_empty_state_percent": {"C 2p": 66, "O 2p": 28, "H 1s": 2, "the rest": 4}}, "ground_state": {"method": "r²SCAN+rVV10", "program": "our DFT code", "energy_above_hull_meV_per_atom": 298, "magnetic_order": "none"}, "notes_on_the_results": {"notes": ["The remaining notes are on the crystal's structure and ground state.", "The crystal's relaxation moved far from the starting structure.", "Its volume ends 6% smaller than in the measured structure from which it began. The calculation leaves out thermal and zero-point expansion."]}, "run_times": {"this_property": ["Our DFT code, r²SCAN+rVV10 single point with density of states (68 atoms, 48 k-points, 288-point k-mesh for the density of states): 6.0 min on 16 vCPUs (Intel Xeon)."]}}